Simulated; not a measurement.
{"formula": "Eu2PBr", "space_group": "R-3m", "property": "phonon-limited electrical resistivity", "method": {"name": "An attempt at harmonic phonons and their coupling to each spin's electrons by linear response in PBEsol, without spin–orbit coupling, and then at the Boltzmann equation with the spins held as they came out, whose result our own script scales to the converged plasma energies", "program": "dft"}, "notes": ["Magnons and disorder of the spins are left out. They add to the resistivity and mix the two spins' currents, the more so the nearer the ordering temperature is, which isn't calculated here. PBEsol treats the f electrons of Eu as ordinary band electrons, which is wrong where they are nearly localised.", "The second relaxation and the linear response have no dispersion forces.", "These numbers are for spins that are held in order, which can itself make directions differ. If the real crystal orders only below 300 K, or not at all, then at 300 K its current isn't polarised, and any disordered moments may scatter more than the phonons do.", "It's in PBEsol since we don't run r²SCAN's linear response on magnets.", "The remaining notes are on the crystal's structure and ground state.", "r²SCAN can make the volume of a compound of divalent Eu 5% too small."], "caution": "Some of these results are doubtful; see the notes after them.", "structure": {"cell": {"a": 4.286, "c": 21.364}, "sites": [["Eu", "6c", 0, 0, 0.2614], ["P", "3a", 0, 0, 0], ["Br", "3b", 0, 0, 0.5]], "relaxed_in": "r²SCAN+rVV10", "starting_structure": "a measured one from the Crystallography Open Database"}, "values": {"resistivity_300K_microohm_cm": null}, "ground_state": {"method": "r²SCAN+rVV10", "program": "dft", "energy_above_hull_meV_per_atom": 0, "magnetic_order": "ferromagnetic"}, "notes_on_the_results": {"notes": ["No value is given. It is a semimetal or a poor metal, with a plasma energy of 1.29 eV and 0.54 states per eV per atom in PBEsol for both spins together, whose few or slow carriers depend too much on the functional and the mesh.", "The run's numbers follow all the same. They may be far off.", "The DFT code relaxed the crystal again in PBEsol, starting from the ground state's magnetic order, where its volume is 5.5% smaller. The moments within its atoms' spheres are 2% below the ground state's, and its net moment is 13.91 μB per formula unit, against the ground state's 14.00. Linear response gave its harmonic phonons and their coupling to each spin's electrons, on a mesh that stands for a supercell 12 Å wide.", "With the spins held as they came out, the Boltzmann equation gives a perfect crystal 36.8 μΩ cm from phonons at 300 K, as the inverse of its mean conductivity. It is 33.9 in the plane of a and b, and 44.4 along c. The mean free path, weighted by the current, is 21.1 nm.", "Carriers, in PBEsol: those of the majority spin have a plasma energy of 0.80 eV and 0.49 states per eV per atom, with λ = 0.032 and λ_tr = 0.044. Those of the minority have a plasma energy of 1.02 eV and 0.055 states per eV per atom, with λ = 0.056 and λ_tr = 0.066. λ_tr counts each collision by how much it turns the current.", "By Ziman's formula, each spin's conductivity goes as its plasma energy squared over λ_tr. If only phonons scatter, and no collision flips a spin, the current's spin polarisation is then −4% in the mean over directions, and runs from −22% to +3% with the direction.", "One spin has only small pockets, whose carriers have few states of that spin to scatter to. By Ziman's formula they carry 52% of the current and give 73% of the mean free path, and the other spin's own path is 11.0 nm. Such pockets depend much on the functional, and collisions that flip a spin would shorten their carriers' paths most. The resistivity rests on them too, and may be far too low. So the mean free path and the polarisation aren't among the values.", "By Drude's formula, the resistivity is scaled from the plasma energies on the Fermi surface's mesh to the converged ones. On half as many points along each axis of that mesh, it differs by up to 19%. For a spin that carries much of the current, the density of states on the mesh for the Fermi surface is 4% below the converged one, so λ is probably about as much too low. The phonons' own mesh wasn't refined. At q = (0, 0, 1.5) and q = (0.5, 0, 0.5) in the reciprocal axes of the cell that is given, where a distortion would double the primitive cell, the phonons are merely interpolated, so an instability there could be missed.", "The remaining notes are on the crystal's structure and ground state.", "Its volume ends 7% smaller than in the measured structure from which it began, which is beyond the usual error.", "r²SCAN puts europium's filled 4f states too high, which often closes a gap, and then makes its magnetic order unreliable. In that functional the crystal's electrons nearly fill whole bands, so the real one may well be a semiconductor.", "r²SCAN+rVV10 can choose the wrong magnetic order in a metal."], "on_the_method": {"known_error": "It leaves out magnons and disorder of the spins, and in our tests it gave 0.24 to 0.79 times the measured resistivities of seven magnets that are ordered at 300 K, and Fe's current a polarisation of 21%, against 77% measured in a film (arXiv:2412.20531), but no crystal in those tests has f electrons among its bands. Those runs had passed the checks that this one failed."}}, "run_times": {"this_property": ["PBEsol single point (4 atoms, 108 k-points, spin-polarised): 6 s on 4 vCPUs (AMD EPYC).", "PBEsol relaxation (4 atoms, 392 k-points, spin-polarised, 6 steps): 16 s on 4 vCPUs (AMD EPYC).", "PBEsol relaxation (4 atoms, 2,048 k-points, spin-polarised, 4 steps): 23 s on 16 vCPUs (AMD EPYC).", "PBEsol DFPT electron–phonon coupling with its ground state and Boltzmann resistivity (4 atoms, 432 k-points, 16-point q-mesh, 8,192-point fine k- and q-mesh, spin-polarised): 9.6 min on 60 vCPUs (Intel Xeon).", "Together these used 9.7 vCPU-hours."]}}